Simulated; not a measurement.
{"formula": "Au2ZnIn2", "space_group": "Pmmn", "property": "relaxed structure and formation energy", "method": {"name": "r²SCAN", "program": "our DFT code", "known_error": "On alloys and other crystals with few anions or none in our tests, it missed measured formation enthalpies by 0.05 eV per atom and volumes by 1.5% on average. Its competing phases and elements may have used any of our builds. Put on one zero, their energies agreed within 0.13 meV per atom in nine of ten, but about one magnetic run in fifty ended in another state."}, "notes": ["A learned potential took the relaxation's first steps, and DFT finished it. No distortion of lower symmetry was looked for, except any that an order of spins or orbitals brings, so the crystal may be unstable against one.", "The values with spin–orbit coupling rest on a further run, with no atom moved. All the others leave it out. In our tests on six compounds, our DFT code and VASP differed by 0.01 eV per atom on average in the coupling's effect on the formation energy.", "The hull is built from a list of measured and predicted phases of these elements, in the same method. Most of those were relaxed by a learned potential and then loosely by DFT, which in a few left the potential's cell as it was.", "In our tests the cohesive energies of 22 transition metals missed by 0.4 eV per atom on average, and a compound carries its elements' errors in proportion.", "The states at the Fermi level are averaged over about 0.1 eV.", "A label such as Au1 counts that element's sites, in the structure's order.", "The formation energy is relative to fcc Au, hcp Zn and tetragonal In.", "Our list of phases has no other structure of this formula, so none was compared."], "values": {"formation_energy_eV_per_atom": -0.225, "energy_above_hull_meV_per_atom": 55, "cohesive_energy_eV_per_atom": 2.85, "band_gap_eV": 0.0, "states_at_fermi_level_per_eV_per_atom": 0.27, "unenhanced_sommerfeld_coefficient_mJ_per_K2_per_mol_of_atoms": 0.65, "density_g_per_cm3": 11.2, "volume_Å3_per_atom": 20.42, "magnetic_order": "none", "formation_energy_with_spin_orbit_eV_per_atom": -0.237, "band_gap_with_spin_orbit_eV": 0.0, "states_at_fermi_level_with_spin_orbit_per_eV_per_atom": 0.28, "dimensions_of_bonding": 3, "is_polar": false, "nearest_neighbours_Å": {"Au–Zn": 2.74, "Au–In": 2.76}, "neighbours": {"Au1": "4 In (2 at 2.78 and 2 at 2.96 Å), 4 Zn (2 at 2.80 and 2 at 2.85 Å) and 5 Au (1 at 3.26 and 4 at 3.27 Å)", "Au2": "2 Zn at 2.74 Å, 6 In (2 at 2.76, 2 at 2.77 and 2 at 2.89 Å) and 1 Au at 3.26 Å", "Zn": "6 Au (2 at 2.74, 2 at 2.80 and 2 at 2.85 Å) and 6 In (1 at 3.13, 4 at 3.26 and 1 at 3.33 Å)", "In1": "4 Au (2 at 2.77 and 2 at 2.89 Å), 1 Zn at 3.13 Å and 5 In (1 at 3.14 and 4 at 3.26 Å)", "In2": "6 Au (2 at 2.76, 2 at 2.78 and 2 at 2.96 Å), 1 In at 3.14 Å and 5 Zn (4 at 3.26 and 1 at 3.33 Å)"}, "lowest_mixture_of_other_formulas": [{"formula": "AuIn2", "space_group": "Fm-3m", "share_of_atoms": 0.6, "formation_energy_eV_per_atom": -0.312, "structure_is_from": "the Materials Project"}, {"formula": "AuZn", "space_group": "P2_13", "share_of_atoms": 0.4, "formation_energy_eV_per_atom": -0.232, "structure_is_by_analogy": true}], "energy_above_that_mixture_meV_per_atom": 55}, "structure": {"origin_choice": 2, "cell": {"a": 4.531, "b": 4.698, "c": 9.596}, "sites": [["Au", "2a", 0.25, 0.25, 0.0106], ["Au", "2a", 0.25, 0.25, 0.6705], ["Zn", "2b", 0.25, 0.75, 0.1691], ["In", "2b", 0.25, 0.75, 0.4953], ["In", "2b", 0.25, 0.75, 0.8223]], "relaxed_in": "r²SCAN", "before_relaxation": {"source": "a calculated one from the Alexandria database", "space_group": "Pmmn", "origin_choice": 2, "cell": {"a": 4.525, "b": 4.771, "c": 9.877}, "sites": [["Au", "2a", 0.25, 0.25, 0.0091], ["Au", "2a", 0.25, 0.25, 0.6716], ["Zn", "2b", 0.25, 0.75, 0.1696], ["In", "2b", 0.25, 0.75, 0.4963], ["In", "2b", 0.25, 0.75, 0.8207]]}}, "notes_on_the_results": {"notes": ["The AuZn in the mixture lies 10 meV per atom below a measured form, which is in space group Pm-3m (COD 1510322).", "No lower state came from starting with parallel spins."]}, "run_times": {"relaxation_and_ground_state": ["The learned potential PET-MAD, first guess at the structure, which DFT may not use (10 atoms): 17 s on 4 vCPUs (Intel Xeon).", "Our DFT code, r²SCAN single point, 5 runs (10 atoms): from 14 s (168 k-points, light settings) to 31 s (168 k-points, spin-polarised, light settings) on 4 vCPUs (Intel Xeon), summing to 1.8 min.", "Our DFT code, r²SCAN relaxation, 2 runs (10 atoms, 4 steps): 6 s (180 k-points) and 14 s (448 k-points) on 16 vCPUs (AMD EPYC).", "Our DFT code, r²SCAN single point with band energies (10 atoms, 216 k-points, bands at 203 k-points): 56 s on 16 vCPUs (Intel Xeon).", "Our DFT code, r²SCAN single point with density of states (10 atoms, 108 k-points, 864-point k-mesh for the density of states): 10 s on 16 vCPUs (AMD EPYC).", "Our DFT code, r²SCAN+SOC single point with density of states (10 atoms, 108 k-points, 864-point k-mesh for the density of states): 19 s on 16 vCPUs (AMD EPYC).", "Together these used 36 vCPU-minutes."]}}